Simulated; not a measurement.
{"formula": "BiHfNbO6", "space_group": "P4_2nm", "property": "Bader charges", "method": {"name": "r²SCAN, with Bader's analysis of the density", "program": "our DFT code", "known_error": "In our tests on over 100 crystals, our DFT code's and VASP's mean charges of an element differed by 0.01 e in the median, and by about 0.3 e at most, in perchlorates, where our DFT code's match a calculation with all the electrons."}, "notes": ["A Bader charge is not an oxidation state: in a salt it's usually smaller, and in an alloy it also counts how the atoms share the space.", "Our own script averages the atoms' charges, and gives any maximum of the density on a bond between two like atoms of a non-metal or metalloid to those atoms.", "The values leave out spin–orbit coupling.", "The remaining notes are on the crystal's structure and ground state.", "With spin–orbit coupling a gap in r²SCAN is usually too narrow, so it needn't be nearer the real one than the gap without."], "structure": {"cell": {"a": 4.957, "c": 9.88}, "sites": [["Bi", "2a", 0, 0, 0], ["Hf", "2a", 0, 0, 0.3297], ["Nb", "2a", 0, 0, 0.6647], ["O", "4c", 0.1744, 0.1744, 0.5005], ["O", "4c", 0.2033, 0.2033, 0.8012], ["O", "4c", 0.2127, 0.2127, 0.1791]], "relaxed_in": "r²SCAN", "starting_structure": "a calculated one from the Alexandria database"}, "values": {"mean_charges_e": {"Bi": 2.03, "Hf": 2.74, "Nb": 2.89, "O": -1.28}, "mean_basin_volumes_Å3": {"Bi": 17.2, "Hf": 10.3, "Nb": 9.2, "O": 14.1}}, "ground_state": {"method": "r²SCAN", "program": "our DFT code", "energy_above_hull_meV_per_atom": 93, "magnetic_order": "none"}, "notes_on_the_results": {"notes": ["The remaining notes are on the crystal's structure and ground state.", "Without spin–orbit coupling, a wide gap in r²SCAN of an oxide of Bi is typically within about 10% of the measured edge of absorption."]}, "run_times": {"this_property": ["Our DFT code, r²SCAN single point with Bader charges (18 atoms, 192 k-points): 36 s on 4 vCPUs (AMD EPYC)."]}}